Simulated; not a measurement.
{"material": "amorphous SiO₂/largely crystalline HfO₂ with an oxide layer of 50% Al and 50% Hg", "family": "dipole layers between amorphous silica and largely crystalline hafnia", "design": {"dopant": "Hg", "codopant": "Al", "share": 50}, "added_cations_1e14_per_cm2": {"Al": 3.63, "Hg": 3.63}, "method": "Learned potentials made this structure. NEP89 quenched the two films, and PET-MAD relaxed them, and then, with every mass set to 25 u, melted the middle of the stack at 5000 K, held it at 3200 K for 4.5 ps, cooled it to 1400 K in 9 ps and then to 100 K, and relaxed it. r²SCAN at 500 eV (PAW, Γ point, dipole correction) then relaxed it for up to 12 steps, towards 0.12 eV/Å. Atoms tagged 0 stayed where the potentials put them, and those tagged 2 moved as one body. The undoped stacks' and crystalline oxides' values were calculated beforehand in the DFT code, with the same PAW files. A threshold shift is the vacuum step of a blank, which is the same stack with a layer of HfO₂, less this stack's.", "check_against_measurements": "This method missed its check: for six elements, differences between mean shifts were 0.32 V off, where 0.25 was allowed and predicting no change gives 0.44. That supports a large change's direction, and not its size. The other quantities are unchecked. Measured with Al alone, in other stacks: +40 mV for each 10¹⁴/cm² (Suarez-Segovia et al., IEEE Electron Device Letters), and +0.12 V for 0.56 nm of its oxide (Zheng et al., IEEE Transactions on Electron Devices, 2022). No measured shift was compared for Hg.", "limits": "There is no silicon channel, gate metal or fixed charge, and the layer was put at the interface by hand. The potentials have no explicit long-range electrostatics. PET-MAD's energies favour large dipoles more than r²SCAN's do, so it probably exaggerates differences between layers. The slab's free faces can set its gap. The melt's height is fixed by an assumed volume for each oxide, which the added thickness mostly repeats.", "note": "This is one small glass. Its step scatters from glass to glass by 0.6 to 1.2 V, depending on the layer, so only the mean of many is a prediction. A state's shares are as the DFT code divides it among the atoms, and another division would give other shares.", "zero_of_the_shifts": "The blank only adds HfO₂ to HfO₂, which should shift nothing, yet its vacuum step lies 0.26 ± 0.05 V from that of the stack with no layer, for an unknown cause. So the zero of these shifts is unsure by about that much, and those from the blank were mostly more negative than the measured ones.", "threshold_shift_of_all_cells_V": {"mean": -0.323, "standard_error": 0.075, "cells": 103, "mean_from_the_stack_with_no_layer": -0.052}, "r2SCAN": {"vacuum_step_hafnia_less_silica_eV": -1.37, "slab_gap_eV": 0.424, "highest_filled_state_shares": {"O": 0.91, "Si": 0.0, "Hf": 0.05, "Hg": 0.03, "Al": 0.0}, "lowest_empty_state_shares": {"O": 0.46, "Si": 0.02, "Hf": 0.03, "Hg": 0.49, "Al": 0.0}, "threshold_shift_V": 0.603, "largest_force_left_eV_per_angstrom": 1.835, "dopants": {"Al": {"effective_coordination_number": 3.87, "oxygen_bond_angstrom": 1.774, "share_of_its_oxygens_on_Si": 0.38, "share_of_its_oxygens_on_Hf": 0.54}, "Hg": {"effective_coordination_number": 2.31, "oxygen_bond_angstrom": 2.131, "share_of_its_oxygens_on_Si": 0.33, "share_of_its_oxygens_on_Hf": 0.67}}, "Si_O_Si_bridges": 44, "oxygens_on_one_Si": 8, "O_O_bonds": 0}, "structure_from_the_learned_potentials": {"cell_angstrom": [10.5, 10.5, 29.0], "elements": "O Si Si O O Si Si O O Si O O O O O O Si Si O O O O O Si O O O O O Si O O Si Si Si O O O O O Si O Si O O Si O Si O O O O O O Si Si Si O Si O Si O O O O O Si Si Si O O O O O Hf O O O O O Hf O Hf O Hf O O O O Hf O O O O O Hf O Hf Hf O Hf O O Hf Hf O O O O Hf O O Hf O O Hf Hf O Hf Hf O Hf Hf O O O Hf O O O O Hf O Hf O O Hf Hf O O O O O O O Hg O Al Al O Hg O Hg Al O Hg O Al O O O O", "tags": "100010010110110111110011000011111010011100101100100110011100101100100111222212212121221211222221122221211212112212211212111111212112211222111111111111111111111111", "positions_angstrom": [[1.688, 3.136, 10.928], [0.858, 0.258, 6.694], [0.683, 7.931, 6.346], [0.767, 7.976, 7.976], [10.399, 1.363, 16.33], [5.648, 7.048, 6.6], [1.409, 3.101, 6.759], [3.566, 6.528, 17.919], [6.904, 7.275, 5.548], [3.622, 2.916, 14.679], [10.422, 9.55, 12.192], [8.52, 2.298, 8.221], [3.828, 1.948, 10.074], [5.377, 0.618, 11.784], [2.857, 6.079, 8.066], [2.557, 9.954, 12.527], [2.105, 6.109, 12.4], [5.296, 1.88, 10.803], [8.976, 7.505, 11.316], [1.771, 8.816, 10.358], [10.346, 3.455, 6.501], [1.143, 9.414, 5.812], [1.162, 1.947, 13.23], [9.205, 9.134, 11.21], [4.306, 6.373, 5.944], [8.108, 4.556, 7.0], [7.948, 8.412, 7.633], [8.141, 2.042, 5.748], [7.827, 9.844, 11.75], [7.584, 2.54, 9.496], [8.101, 5.005, 11.81], [2.168, 6.029, 10.767], [5.578, 7.887, 10.516], [8.178, 8.204, 6.012], [6.292, 9.934, 12.39], [1.36, 10.481, 8.217], [1.685, 6.778, 5.818], [3.355, 3.276, 13.084], [6.236, 9.101, 9.606], [1.337, 7.509, 12.706], [8.206, 0.493, 6.302], [6.148, 6.028, 7.749], [7.553, 3.463, 12.057], [6.993, 0.261, 7.397], [1.253, 4.789, 12.885], [1.442, 8.977, 11.978], [1.627, 2.932, 8.346], [8.802, 3.104, 6.825], [9.845, 9.446, 9.712], [5.395, 8.51, 7.33], [6.852, 3.969, 9.251], [8.378, 2.601, 10.907], [4.272, 7.196, 9.89], [9.749, 0.4, 6.816], [2.838, 5.842, 6.472], [2.691, 3.07, 9.677], [8.112, 6.252, 10.789], [6.563, 6.646, 10.666], [6.639, 9.308, 8.065], [1.596, 1.596, 6.126], [1.802, 3.253, 12.552], [2.412, 4.269, 6.186], [5.475, 8.562, 11.978], [6.352, 1.517, 9.605], [9.667, 7.594, 5.822], [8.064, 9.692, 5.307], [3.281, 5.943, 9.61], [0.899, 9.18, 9.067], [7.376, 5.182, 8.317], [8.512, 5.913, 9.236], [7.915, 3.14, 13.574], [3.687, 4.369, 9.596], [4.605, 6.572, 21.882], [4.274, 8.321, 23.693], [3.126, 10.072, 23.267], [7.083, 4.822, 23.646], [8.48, 4.859, 19.828], [9.528, 8.324, 23.69], [7.126, 10.075, 21.687], [0.906, 3.07, 18.023], [0.462, 1.322, 22.16], [0.895, 10.06, 17.98], [5.719, 4.821, 22.168], [8.809, 6.563, 18.007], [3.129, 3.071, 23.264], [1.831, 4.827, 23.643], [4.792, 3.748, 15.362], [7.132, 6.566, 21.685], [6.108, 9.927, 18.14], [7.412, 10.038, 19.588], [4.602, 3.072, 21.874], [4.6, 10.074, 21.882], [9.853, 6.575, 21.877], [1.83, 1.322, 23.633], [9.527, 4.827, 23.693], [2.233, 10.1, 19.522], [3.281, 1.329, 19.844], [8.382, 6.572, 23.27], [5.717, 1.324, 22.171], [9.525, 1.318, 23.688], [8.38, 3.073, 23.275], [3.559, 6.197, 13.108], [1.877, 3.076, 21.68], [2.238, 3.062, 19.56], [4.76, 4.815, 18.318], [7.132, 3.072, 21.689], [3.654, 3.052, 18.056], [9.853, 3.076, 21.884], [0.745, 1.317, 20.011], [9.941, 1.338, 18.441], [9.846, 10.072, 21.872], [7.086, 8.322, 23.639], [9.97, 4.859, 18.375], [1.877, 10.069, 21.68], [1.881, 6.571, 21.68], [7.415, 3.1, 19.573], [7.328, 6.581, 19.521], [4.271, 1.326, 23.692], [4.748, 8.343, 18.18], [3.129, 6.571, 23.268], [0.79, 6.578, 18.102], [4.859, 1.349, 18.274], [2.199, 6.581, 19.507], [3.797, 1.195, 14.499], [0.74, 4.789, 20.012], [6.134, 3.195, 18.069], [0.468, 4.826, 22.166], [3.631, 10.172, 18.007], [1.833, 8.324, 23.637], [1.68, 10.062, 15.023], [0.751, 8.358, 20.016], [8.38, 10.071, 23.269], [7.083, 1.326, 23.648], [9.959, 8.28, 18.389], [5.94, 8.245, 20.022], [4.273, 4.818, 23.687], [0.466, 8.325, 22.162], [5.715, 8.323, 22.168], [6.037, 6.558, 17.975], [5.982, 1.338, 19.997], [5.937, 4.866, 20.023], [8.893, 3.071, 18.114], [3.293, 4.834, 19.789], [5.639, 1.148, 16.349], [8.904, 10.092, 18.141], [7.533, 6.526, 14.506], [6.223, 10.089, 13.978], [5.021, 10.466, 15.213], [0.705, 2.99, 16.212], [10.119, 8.56, 16.256], [10.266, 6.567, 15.609], [3.284, 8.331, 19.68], [4.065, 7.518, 14.514], [0.503, 10.142, 16.198], [10.29, 4.549, 16.212], [6.693, 2.495, 15.071], [2.228, 3.074, 15.466], [2.195, 0.606, 13.785], [5.961, 3.142, 11.654], [8.485, 8.279, 19.835], [8.47, 1.332, 19.882], [4.645, 8.839, 15.931]]}, "structure_after_r2SCAN": {"cell_angstrom": [10.5, 10.5, 29.0], "elements": "O Si Si O O Si Si O O Si O O O O O O Si Si O O O O O Si O O O O O Si O O Si Si Si O O O O O Si O Si O O Si O Si O O O O O O Si Si Si O Si O Si O O O O O Si Si Si O O O O O Hf O O O O O Hf O Hf O Hf O O O O Hf O O O O O Hf O Hf Hf O Hf O O Hf Hf O O O O Hf O O Hf O O Hf Hf O Hf Hf O Hf Hf O O O Hf O O O O Hf O Hf O O Hf Hf O O O O O O O Hg O Al Al O Hg O Hg Al O Hg O Al O O O O", "tags": "100010010110110111110011000011111010011100101100100110011100101100100111222212212121221211222221122221211212112212211212111111212112211222111111111111111111111111", "positions_angstrom": [[1.678, 3.071, 10.877], [0.858, 0.258, 6.694], [0.683, 7.931, 6.346], [0.767, 7.976, 7.976], [10.234, 1.254, 16.09], [5.648, 7.048, 6.6], [1.409, 3.101, 6.759], [3.427, 6.407, 17.725], [6.904, 7.275, 5.548], [3.565, 2.827, 14.575], [10.443, 9.533, 12.197], [8.52, 2.298, 8.221], [3.87, 1.962, 10.068], [5.384, 0.666, 11.837], [2.857, 6.079, 8.066], [2.622, 9.796, 12.521], [2.011, 6.02, 12.292], [5.325, 1.892, 10.804], [8.913, 7.553, 11.354], [1.762, 8.782, 10.349], [10.346, 3.455, 6.501], [1.143, 9.414, 5.812], [1.144, 1.844, 13.151], [9.209, 9.163, 11.205], [4.306, 6.373, 5.944], [8.108, 4.556, 7.0], [7.948, 8.412, 7.633], [8.141, 2.042, 5.748], [7.852, 9.941, 11.727], [7.616, 2.562, 9.504], [8.062, 5.07, 11.864], [2.018, 5.978, 10.668], [5.536, 7.898, 10.517], [8.178, 8.204, 6.012], [6.321, 9.965, 12.355], [1.36, 10.481, 8.217], [1.685, 6.778, 5.818], [3.336, 3.21, 12.998], [6.21, 9.105, 9.61], [1.277, 7.42, 12.662], [8.206, 0.493, 6.302], [6.148, 6.028, 7.749], [7.565, 3.523, 12.02], [6.993, 0.261, 7.397], [1.208, 4.692, 12.844], [1.434, 8.898, 11.955], [1.627, 2.932, 8.346], [8.802, 3.104, 6.825], [9.85, 9.454, 9.717], [5.395, 8.51, 7.33], [6.852, 3.969, 9.251], [8.424, 2.659, 10.912], [4.198, 7.191, 9.975], [9.749, 0.4, 6.816], [2.838, 5.842, 6.472], [2.705, 3.05, 9.64], [8.074, 6.294, 10.791], [6.52, 6.654, 10.642], [6.639, 9.308, 8.065], [1.596, 1.596, 6.126], [1.772, 3.17, 12.487], [2.412, 4.269, 6.186], [5.494, 8.592, 11.99], [6.42, 1.502, 9.66], [9.667, 7.594, 5.822], [8.064, 9.692, 5.307], [3.234, 5.939, 9.604], [0.899, 9.18, 9.067], [7.376, 5.182, 8.317], [8.494, 5.914, 9.257], [7.861, 3.18, 13.586], [3.675, 4.373, 9.622], [4.442, 6.455, 21.657], [4.112, 8.205, 23.468], [2.964, 9.955, 23.042], [6.921, 4.705, 23.422], [8.339, 4.754, 19.581], [9.366, 8.208, 23.466], [6.964, 9.958, 21.463], [0.719, 2.969, 17.782], [0.3, 1.205, 21.936], [0.743, 9.984, 17.759], [5.557, 4.704, 21.944], [8.62, 6.435, 17.717], [2.967, 2.955, 23.04], [1.669, 4.71, 23.418], [4.815, 3.527, 15.263], [6.97, 6.449, 21.461], [6.033, 9.697, 17.829], [7.272, 9.888, 19.375], [4.44, 2.955, 21.649], [4.438, 9.958, 21.658], [9.691, 6.459, 21.653], [1.668, 1.205, 23.408], [9.365, 4.71, 23.469], [2.076, 9.982, 19.321], [3.113, 1.224, 19.649], [8.22, 6.456, 23.046], [5.555, 1.207, 21.947], [9.363, 1.201, 23.464], [8.218, 2.956, 23.051], [3.504, 6.106, 12.927], [1.714, 2.959, 21.456], [2.023, 2.964, 19.378], [4.532, 4.7, 18.202], [6.97, 2.956, 21.464], [3.451, 2.949, 17.867], [9.69, 2.959, 21.66], [0.595, 1.22, 19.772], [9.782, 1.222, 18.201], [9.684, 9.955, 21.647], [6.924, 8.205, 23.414], [9.825, 4.716, 18.156], [1.714, 9.952, 21.455], [1.719, 6.455, 21.456], [7.274, 2.99, 19.378], [7.187, 6.465, 19.309], [4.109, 1.21, 23.468], [4.577, 8.277, 17.906], [2.967, 6.454, 23.044], [0.642, 6.437, 17.861], [4.657, 1.304, 18.105], [2.015, 6.481, 19.325], [3.733, 1.112, 14.422], [0.581, 4.663, 19.781], [5.945, 3.102, 17.915], [0.305, 4.709, 21.941], [3.517, 10.096, 17.796], [1.671, 8.207, 23.413], [1.704, 9.959, 14.962], [0.609, 8.253, 19.76], [8.218, 9.955, 23.044], [6.921, 1.21, 23.423], [9.809, 8.18, 18.137], [5.804, 8.118, 19.715], [4.111, 4.701, 23.463], [0.304, 8.209, 21.938], [5.553, 8.206, 21.944], [5.902, 6.346, 17.652], [5.827, 1.203, 19.732], [5.796, 4.788, 19.803], [8.702, 2.956, 17.853], [3.117, 4.714, 19.627], [5.588, 0.975, 16.289], [8.752, 9.957, 17.908], [6.509, 4.831, 16.078], [6.306, 10.141, 13.976], [4.929, 10.367, 15.058], [0.572, 2.868, 15.957], [10.078, 8.413, 16.005], [10.117, 6.449, 15.382], [3.138, 8.244, 19.43], [3.924, 7.47, 14.287], [0.379, 10.033, 15.968], [10.126, 4.438, 15.919], [6.852, 2.115, 15.019], [2.146, 3.005, 15.35], [2.157, 0.492, 13.687], [5.989, 3.164, 11.654], [8.356, 8.132, 19.601], [8.317, 1.213, 19.627], [4.506, 8.752, 15.717]]}, "run_times": ["melt and quench of 2 cells with the learned potential PET-MAD, 64 runs (162 atoms): 2,296 to 6,358 s each on 4 vCPUs (AMD EPYC, Intel Xeon).", "r²SCAN relaxation, 126 runs (162 atoms): 115 to 1,462 s each on 16 vCPUs (AMD EPYC, Intel Xeon).", "HSE06 single point, 4 runs (162 atoms): 617 to 666 s each on 16 vCPUs (AMD EPYC)."]}